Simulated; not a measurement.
{"film": "amorphous SiO₂ of low density", "gas": "N₂", "method": "Plane-wave PAW DFT in VASP 6.6.1, at Γ, in fixed periodic cells with one neutral molecule or atom of the gas. The learned potential PET-MAD-S 1.6, with D3, proposed the sites and paths, and chose the optimiser's steps. Any structure here was then relaxed on r²SCAN+rVV10's own forces, with a cutoff of 400 eV and VASP's standard PAW datasets for most non-metals. Those settings also gave the vibrations, and leave multiple bonds such as N₂'s about 1% too long. Energies are single points at those structures, with more accurate datasets and a cutoff of 600 eV, in r²SCAN+rVV10, rev-vdW-DF2, PBE0-D3(BJ) and r²SCAN. The last lacks long-range dispersion, and any of them may prefer another site or path than the first's. Spin is assumed to be absent. Energies have no zero-point or thermal term, unless they say so.", "cells": "The film is modelled by 5 periodic cells, with no surface, which were chosen from 12 for a low energy and a wide gap. Each was built from chosen groups, with no dangling bond, by Wooten, Winer and Weaire's bond switching on our own rough springs, at a chosen 1.8 g/cm³, so its chemistry is assumed, and a deposited film has more defects. The learned potential PET-MAD-S 1.6 then relaxed each, with or without a brief anneal, and kept whichever of 60 or more local disturbances lowered it, and r²SCAN+rVV10 relaxed it to zero stress. This case tried 5 of them, with their atoms relaxed again in VASP.", "check_against_measurements": "This case has no verdict of its own. r²SCAN+rVV10's medians, with zero-point energy, were compared with measurements by marks that were set beforehand. For He, Ne, H₂, O₂, Ar and N₂ in plain, melt-quenched amorphous SiO₂ they're 0.07 eV from silica glass's heats of solution on average, and five bind too strongly. That passes the mark of 0.1 eV, but is 64% of their mean size, so it shows little more than that they're small. SiO₂ of ordinary density that was built by bond switching does the same.", "known_errors": "These are in r²SCAN+rVV10, with percentages of the values' mean size. A case's cells scatter by 0.12 eV (33%) on average, as a standard deviation, so a median of five is itself rough. In cells of 22 films, nearly all of light elements, eight k-points, relaxing at the final settings, or single points in a second code (our DFT code) each moved the value by at most 0.006 eV (under 2%) on average, as did eight copies of the cell with one molecule, in the learned potential. A harder search from another seed found a site more than 0.05 eV lower in 1 of 30 cells, by 0.38 eV (57% of that one).", "film_alone": {"atoms_in_a_cell": {"Si": 36, "O": 72}, "density_g_per_cm3": 1.95, "median_gap_at_Γ_eV": {"r²SCAN+rVV10": 6.31, "rev-vdW-DF2": 5.48, "PBE0-D3(BJ)": 8.24, "r²SCAN": 6.42}}, "definitions": "A cell's energy of solution is that of moving one molecule or atom from the vacuum to the lowest site found in that cell, and is negative where it binds. The gas has to stay whole, with no new covalent bond, though it may bind to a metal's ion, and H₂O, NH₃, HF and H₂ to any cation. The potential relaxed it from dozens of starts in each cell, and r²SCAN+rVV10 from the lowest few of those. A real film also has rare sites that cells so small lack, which could hold the first of a gas more tightly. The gas's vibrations are harmonic, with the film held. One whose force constant is negative or under 0.05 eV/Å² is listed as soft, and is raised to that wherever it's used. The film's strain energy is that of its atoms as they stand, with the gas taken away, minus the relaxed film's. Two of the film's atoms count as bonded up to 0.33 Å beyond their covalent radii's sum, but not a metal to a metal, Si or Ge, nor two cations that only share an edge. A bond is listed as broken or made only if their distance also changes by more than 0.5 Å.", "cells_with_a_value": 5, "free_gas_in_r²SCAN+rVV10": {"bonds_Å": [1.111], "wavenumbers_per_cm": [2500]}, "median_energy_of_solution_eV": {"r²SCAN+rVV10": -0.25, "rev-vdW-DF2": -0.25, "PBE0-D3(BJ)": -0.26, "r²SCAN": -0.08}, "methods_with_dispersion_agree": {"on_the_sign": true, "spread_eV": 0.01, "as_a_percent_of_r²SCAN+rVV10's": 4}, "r²SCAN+rVV10's_median_with_the_gas's_zero-point_energy_eV": -0.23, "by_cell": {"cell 1": {"energy_above_the_free_gas_eV": {"r²SCAN+rVV10": -0.29, "rev-vdW-DF2": -0.27, "PBE0-D3(BJ)": -0.3, "r²SCAN": -0.09}, "r²SCAN+rVV10": {"zero-point_energy_above_the_free_gas's_eV": 0.02, "gas's_wavenumbers_per_cm": [40, 40, 70, 70, 110, 2500], "gas's_bonds_Å": [1.112], "nearest_contacts_Å": "N···O 3.17, N···O 3.19, N···O 3.24, N···O 3.26, N···O 3.40, N···O 3.44", "gas's_Bader_charge": -0.01, "from_its_centre_to_the_untouched_film's_nearest_atom_Å": 3.26, "film's_largest_move_Å": "O 0.02", "film's_strain_energy_eV": 0.0, "film's_bonds_changed": "none", "gas's_atoms_from_its_centre_Å": "N -0.03 -0.38 -0.41; N 0.03 0.38 0.41", "film's_atoms_within_4_Å_of_that_centre": "O 3.22 -0.42 -0.32; O -1.88 -1.42 2.31; O -2.70 2.00 0.19; O -1.31 2.69 -1.75; O 2.82 1.48 1.43; O -2.49 0.34 -2.74; O 0.57 -1.76 3.28; O 1.73 -3.14 1.31; O -0.60 0.42 3.74; Si -0.89 -1.14 3.56; O -0.69 3.74 0.52; Si -1.93 3.30 -0.40; O 2.81 0.32 -2.79"}}, "cell 2": {"energy_above_the_free_gas_eV": {"r²SCAN+rVV10": -0.25, "rev-vdW-DF2": -0.25, "PBE0-D3(BJ)": -0.26, "r²SCAN": -0.08}, "r²SCAN+rVV10": {"zero-point_energy_above_the_free_gas's_eV": 0.02, "gas's_wavenumbers_per_cm": ["soft", 50, 70, 70, 90, 2500], "gas's_bonds_Å": [1.112], "nearest_contacts_Å": "N···O 3.29, N···O 3.30, N···O 3.33, N···O 3.33, N···O 3.37, N···O 3.45", "gas's_Bader_charge": 0.0, "from_its_centre_to_the_untouched_film's_nearest_atom_Å": 3.29, "film's_largest_move_Å": "O 0.02", "film's_strain_energy_eV": 0.0, "film's_bonds_changed": "none", "gas's_atoms_from_its_centre_Å": "N 0.07 0.05 0.55; N -0.07 -0.05 -0.55", "film's_atoms_within_4_Å_of_that_centre": "O -3.28 -0.04 0.16; O -2.05 -2.55 0.43; O -0.08 3.32 0.13; O 0.38 2.75 -2.29; O -0.23 2.69 2.63; Si -3.42 -1.68 0.23; O 0.94 0.64 -3.78"}}, "cell 3": {"energy_above_the_free_gas_eV": {"r²SCAN+rVV10": -0.24, "rev-vdW-DF2": -0.22, "PBE0-D3(BJ)": -0.25, "r²SCAN": -0.08}, "r²SCAN+rVV10": {"zero-point_energy_above_the_free_gas's_eV": 0.02, "gas's_wavenumbers_per_cm": [30, 40, 50, 70, 100, 2500], "gas's_bonds_Å": [1.112], "nearest_contacts_Å": "N···O 3.17, N···O 3.25, N···O 3.32, N···O 3.41, N···O 3.41, N···Si 3.41", "gas's_Bader_charge": 0.0, "from_its_centre_to_the_untouched_film's_nearest_atom_Å": 3.28, "film's_largest_move_Å": "O 0.03", "film's_strain_energy_eV": 0.0, "film's_bonds_changed": "none", "gas's_atoms_from_its_centre_Å": "N 0.37 -0.03 -0.42; N -0.37 0.03 0.42", "film's_atoms_within_4_Å_of_that_centre": "O 0.61 -3.11 0.89; O -2.17 2.62 0.14; O -3.25 0.51 -1.00; O 1.07 3.00 1.68; O 3.09 1.75 0.65; O 0.06 -1.86 3.22; Si -3.39 1.59 0.20; O -3.36 -1.60 0.60; O -2.75 -1.88 -1.94; Si -3.66 -1.05 -0.90; O -3.50 0.80 1.61; Si 1.03 -2.92 2.46"}}, "cell 4": {"energy_above_the_free_gas_eV": {"r²SCAN+rVV10": -0.25, "rev-vdW-DF2": -0.2, "PBE0-D3(BJ)": -0.24, "r²SCAN": -0.06}, "r²SCAN+rVV10": {"zero-point_energy_above_the_free_gas's_eV": 0.02, "gas's_wavenumbers_per_cm": ["soft", 30, 70, 80, 100, 2490], "gas's_bonds_Å": [1.113], "nearest_contacts_Å": "N···O 3.18, N···O 3.22, N···O 3.26, N···O 3.29, N···O 3.37, N···O 3.37", "gas's_Bader_charge": -0.01, "from_its_centre_to_the_untouched_film's_nearest_atom_Å": 3.19, "film's_largest_move_Å": "O 0.10", "film's_strain_energy_eV": 0.0, "film's_bonds_changed": "none", "gas's_atoms_from_its_centre_Å": "N -0.50 -0.09 -0.22; N 0.50 0.09 0.22", "film's_atoms_within_4_Å_of_that_centre": "O -0.35 -1.67 2.73; O 0.77 2.33 -2.17; O -1.25 3.00 -0.72; O 1.06 -0.03 -3.37; O -2.41 0.04 2.62; Si 0.28 1.39 -3.39; O -2.52 -2.64 -0.41; Si 0.21 3.49 -1.19; O -1.31 1.03 -3.30; Si -1.17 -0.52 3.51; O -3.00 2.09 0.96; O -0.11 0.69 3.73; O -0.61 -3.66 0.98; O 1.18 3.67 0.07; O -2.46 -1.35 -2.65; O 0.53 2.90 2.52"}}, "cell 5": {"energy_above_the_free_gas_eV": {"r²SCAN+rVV10": -0.27, "rev-vdW-DF2": -0.25, "PBE0-D3(BJ)": -0.28, "r²SCAN": -0.09}, "r²SCAN+rVV10": {"zero-point_energy_above_the_free_gas's_eV": 0.02, "gas's_wavenumbers_per_cm": [40, 50, 60, 70, 90, 2500], "gas's_bonds_Å": [1.112], "nearest_contacts_Å": "N···O 3.26, N···O 3.27, N···O 3.33, N···O 3.36, N···O 3.36, N···O 3.39", "gas's_Bader_charge": 0.0, "from_its_centre_to_the_untouched_film's_nearest_atom_Å": 3.26, "film's_largest_move_Å": "O 0.01", "film's_strain_energy_eV": 0.0, "film's_bonds_changed": "none", "gas's_atoms_from_its_centre_Å": "N 0.50 -0.12 -0.22; N -0.50 0.12 0.22", "film's_atoms_within_4_Å_of_that_centre": "O -0.96 1.85 -2.51; O 0.12 -2.43 2.28; O 0.58 -0.03 3.29; O -1.07 -0.65 -3.27; O -1.84 2.90 1.54; O -3.53 -1.37 -0.10; Si 1.09 -1.58 3.27; O 0.27 3.82 0.21; Si -0.62 0.83 -3.71; O -3.58 0.84 1.34; O -1.91 0.97 3.28"}}}, "run_times": ["r²SCAN+rVV10 relaxation and vibrations of the free gas, in VASP (2 atoms): 443 s on 16 vCPUs (Intel Xeon).", "single points in r²SCAN+rVV10, then rev-vdW-DF2, then r²SCAN, then PBE0-D3(BJ), in VASP, 16 runs (2 to 110 atoms): 156 to 2,190 s each on 16 vCPUs (AMD EPYC, Intel Xeon).", "r²SCAN+rVV10 relaxation of the film alone, in VASP, 6 runs (108 atoms): 182 to 556 s each on 16 vCPUs (AMD EPYC, Intel Xeon).", "the search for sites and paths with the learned potential PET-MAD-S 1.6, 5 runs (110 atoms): 1,158 to 3,076 s each on 16 vCPUs (AMD EPYC, Intel Xeon).", "r²SCAN+rVV10 relaxation of the gas at a site, in VASP, 20 runs (110 atoms): 339 to 1,147 s each on 16 vCPUs (AMD EPYC, Intel Xeon).", "r²SCAN+rVV10 search for the saddle at a top, in VASP, 21 runs (110 atoms): 601 to 2,831 s each on 16 vCPUs (AMD EPYC, Intel Xeon).", "r²SCAN+rVV10 relaxations from both sides of the highest top, in VASP, 5 runs (110 atoms): 1,092 to 2,240 s each on 16 vCPUs (AMD EPYC, Intel Xeon).", "single points in r²SCAN+rVV10, in VASP, 10 runs (108 atoms): 241 to 509 s each on 16 vCPUs (AMD EPYC, Intel Xeon).", "r²SCAN+rVV10 vibrations of the gas in the held film, in VASP, 10 runs (110 atoms): 680 to 1,741 s each on 16 vCPUs (AMD EPYC, Intel Xeon)."]}